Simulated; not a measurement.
{"formula": "SrBiO2I", "space_group": "Cmcm", "property": "quasiparticle band gap", "method": {"name": "G₀W₀ from r²SCAN, without phonons or spin–orbit coupling, but for the values that name the coupling", "program": "dft", "known_error": "In our tests on nine simple compounds of Tl, Pb or Bi, G₀W₀ from r²SCAN was 0.3 eV too wide on average with spin–orbit coupling."}, "notes": ["For the gap with spin–orbit coupling, each band edge is moved as the coupling moves it in r²SCAN.", "Excitons absorb light below this gap: by some tens of meV in a covalent semiconductor, by up to several tenths of an eV in an oxide, and by 1 to 4 eV where molecular ions or separate groups, such as NO₂⁻ or VO₄³⁻, hold them.", "The DFT code gives the quasiparticle levels, and our own scripts extrapolate them in plane waves and k-points and interpolate them onto a denser mesh of k-points.", "Coordinates of k are in the reciprocal axes of the conventional cell."], "structure": {"cell": {"a": 5.906, "b": 13.7, "c": 5.765}, "sites": [["Sr", "4c", 0, 0.093, 0.25], ["Bi", "4c", 0, 0.427, 0.25], ["O", "8e", 0.27, 0, 0], ["I", "4c", 0, 0.7558, 0.25]], "relaxed_in": "r²SCAN", "starting_structure": "a measured one from the Crystallography Open Database"}, "values": {"band_gap_eV": 4.56, "gap_type": "indirect", "valence_top_at": "near k = (0.57, 0.06, 0)", "conduction_bottom_at": "zone-boundary point k = (0, 1, 0)", "least_direct_gap_eV": 5.01, "least_direct_gap_at": "near k = (0.07, 1, 0)", "numerical_error_eV": 0.1, "quasiparticle_weight_at_valence_top": 0.78, "quasiparticle_weight_at_conduction_bottom": 0.83, "gap_between_the_same_states_in_r²SCAN_eV": 3.34, "gap_between_the_same_states_with_bare_exchange_eV": 10.1, "band_gap_with_spin_orbit_eV": 4.4, "least_direct_gap_with_spin_orbit_eV": 4.6}, "ground_state": {"method": "r²SCAN", "program": "dft", "energy_above_hull_meV_per_atom": 0, "band_gap_eV": 3.34, "band_gap_with_spin_orbit_eV": 3.14, "magnetic_order": "none"}, "notes_on_the_results": {"notes": ["On 27 k-points, with the screening and the empty bands cut off at 100 eV, G₀W₀'s gap is an unconverged 4.16 eV. Extrapolating the mesh, from 18 and 27 points, changes that by 0.00 eV. Extrapolating the basis, by runs with harder PAW files and cutoffs of up to 260 eV on a coarser mesh, and by a remainder that is fitted to higher cutoffs in small cells, changes it by +0.40 eV. An edge lies between the mesh's points, where the correction is interpolated. The numerical error is about ±0.10 eV, mostly from the basis."]}, "run_times": {"this_property": ["G₀W₀@r²SCAN quasiparticle energies with their ground state, 4 runs (10 atoms): from 19 s (4 k-points, 584 bands, 100 eV screening cutoff) to 69 s (4 k-points, 1,184 bands, 165 eV screening cutoff) on 4 vCPUs (Intel Xeon), summing to 3.0 min.", "G₀W₀@r²SCAN quasiparticle energies with their ground state, 2 runs (10 atoms): 8 s (3×3×3 k-mesh, 584 bands, 100 eV screening cutoff) and 27 s (4 k-points, 2,282 bands, 260 eV screening cutoff) on 16 vCPUs (AMD EPYC).", "r²SCAN single point with band energies, 2 runs (10 atoms, 36 k-points): 10 s (bands at 2 k-points) and 12 s (bands at 10 k-points) on 4 vCPUs (Intel Xeon).", "r²SCAN+SOC single point with band energies (10 atoms, 36 k-points, with a search for the band edges over many further k-points): 18 s on 16 vCPUs (Intel Xeon).", "Together these used 27 vCPU-minutes."]}}